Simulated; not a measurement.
{"formula": "Ag2InPaI8", "space_group": "P-1", "property": "relaxed structure and formation energy", "method": {"name": "r²SCAN+rVV10", "program": "dft", "known_error": "On compounds of Pa to Cm in our tests, with or without rVV10, it missed over 50 measured formation enthalpies by 0.07 to 0.08 eV per atom and 147 volumes by 2.2% on average. Its competing phases and elements may have used any of our builds. Put on one zero, their energies agreed within 0.13 meV per atom in nine of ten, but about one magnetic run in fifty ended in another state."}, "notes": ["The values with spin–orbit coupling rest on a further run, with no atom moved. All the others leave it out. With Pa to Cm we haven't tested the coupling's effect on the formation energy against measurement, and it can differ much between functionals and between programs.", "The hull is built from a list of measured and predicted phases of these elements, in the same method. Most of those were relaxed by a learned potential and then loosely by DFT, which in a few left the potential's cell as it was.", "In our tests the cohesive energies of 22 transition metals missed by 0.4 eV per atom on average, and a compound carries its elements' errors in proportion.", "In our tests the cohesive energies of Th to Cm missed by up to 1 eV per atom.", "A label such as I1 counts that element's sites, in the structure's order.", "Our list of phases has no other structure of this formula, so none was compared.", "Few compounds of Pa have been made, so a missing competing phase is likelier than usual.", "Protactinium has no stable isotope, so this crystal is radioactive.", "Where empty 5f levels set the gap, that in r²SCAN+rVV10 can be far narrower than a hybrid functional's, and we haven't tested it against measurement.", "With spin–orbit coupling a gap in r²SCAN+rVV10 is usually too narrow, so it needn't be nearer the real one than the gap without."], "caution": "Some of these results are doubtful; see the notes after them.", "structure": {"cell": {"a": 7.301, "b": 7.546, "c": 9.447, "alpha": 69.92, "beta": 89.74, "gamma": 80.21}, "sites": [["Ag", "2i", 0.4837, 0.3465, 0.1575], ["In", "1a", 0, 0, 0], ["Pa", "1b", 0, 0, 0.5], ["I", "2i", 0.0939, 0.2666, 0.2044], ["I", "2i", 0.1248, 0.2329, 0.6595], ["I", "2i", 0.3748, 0.7618, 0.5393], ["I", "2i", 0.4221, 0.7486, 0.0937]], "relaxed_in": "r²SCAN+rVV10", "before_relaxation": {"source": "a calculated one from the Alexandria database", "space_group": "P-1", "cell": {"a": 7.569, "b": 8.221, "c": 9.777, "alpha": 67.98, "beta": 89.72, "gamma": 82.1}, "sites": [["Ag", "2i", 0.481, 0.3648, 0.1518], ["In", "1a", 0, 0, 0], ["Pa", "1b", 0, 0, 0.5], ["I", "2i", 0.1215, 0.2321, 0.2102], ["I", "2i", 0.1347, 0.2116, 0.65], ["I", "2i", 0.3495, 0.7662, 0.5572], ["I", "2i", 0.4029, 0.7373, 0.0804]]}}, "values": {"formation_energy_eV_per_atom": -0.666, "energy_above_hull_meV_per_atom": 55, "cohesive_energy_eV_per_atom": 2.96, "band_gap_eV": 0.54, "gap_is_direct": true, "least_direct_gap_eV": 0.54, "density_g_per_cm3": 5.44, "volume_Å3_per_atom": 40.07, "magnetic_order": "none", "formation_energy_with_spin_orbit_eV_per_atom": -0.664, "band_gap_with_spin_orbit_eV": 0.39, "least_direct_gap_with_spin_orbit_eV": 0.44, "dimensions_of_bonding": 3, "is_polar": false, "nearest_neighbours_Å": {"Ag–I": 2.76, "Pa–I": 2.93, "In–I": 3.28}, "neighbours": {"Ag": "4 I (1 at 2.76, 2 at 2.84 and 1 at 3.01 Å) and 1 Ag at 3.12 Å [AgI₄, with angles of 97 to 137°]", "In": "6 I (2 at 3.28, 2 at 3.30 and 2 at 3.38 Å) [InI₆ octahedron, angles 77 to 103°]", "Pa": "6 I (2 at 2.93, 2 at 2.96 and 2 at 2.98 Å) [PaI₆ octahedron]", "I1": "1 Pa at 2.98 Å, 1 Ag at 3.01 Å and 1 In at 3.38 Å", "I2": "1 Pa at 2.93 Å and 1 In at 3.30 Å", "I3": "1 Ag at 2.84 Å and 1 Pa at 2.96 Å", "I4": "2 Ag at 2.76 and 2.84 Å (68° apart) and 1 In at 3.28 Å"}, "lowest_mixture_of_other_formulas": [{"formula": "PaI5", "space_group": "P-1", "share_of_atoms": 0.5, "formation_energy_eV_per_atom": -1.032, "structure_is_by_analogy": true}, {"formula": "InI3", "space_group": "C2/m", "share_of_atoms": 0.333, "formation_energy_eV_per_atom": -0.614, "structure_is_by_analogy": true}, {"formula": "Ag", "share_of_atoms": 0.167}], "energy_above_that_mixture_meV_per_atom": 55}, "notes_on_the_results": {"notes": ["DFT reaches this structure both by itself and after a learned potential has taken the relaxation's first steps. No distortion of lower symmetry was looked for, except any that an order of spins or orbitals brings, so the crystal may be unstable against one.", "With a gap as narrow as this crystal's, r²SCAN+rVV10 can put the wrong valley lowest, as it does in Ge.", "Through its 4 I, Ag shares an edge with 1 Ag, and corners with 3 In and 2 Pa. Through its 6 I, In shares edges with 2 Pa, and corners with 6 Ag. Through its 6 I, Pa shares edges with 2 In, and corners with 4 Ag.", "The formation energy is relative to fcc Ag, fcc In, tetragonal Pa and solid I₂.", "No lower state came from starting with parallel or opposed spins.", "The band gap is direct, at the zone-boundary point k = (0, 0.5, 0.5). The valence bands are as high at a point near k = (−0.11, 0.34, 0.49), to within 0.01 eV. The conduction bands are as low at the zone-boundary point k = (0, 0.5, 0), to within 0.01 eV. Here k is in the reciprocal axes of the conventional cell.", "Spin–orbit coupling changes the gap by at most a third, and on average narrows the direct gaps by under a third of the least one, so the bands are taken not to be inverted by it."]}, "run_times": {"relaxation_and_ground_state": ["The learned potential PET-MAD, first guess at the structure, which DFT may not use (12 atoms): 9 s on 4 vCPUs (Intel Xeon).", "r²SCAN+rVV10 single point, 7 runs (12 atoms): from 6 s (36 k-points, light settings) to 24 s (36 k-points, spin-polarised, light settings) on 16 vCPUs, summing to 99 s.", "r²SCAN+rVV10 relaxation, 4 runs (12 atoms): from 13 s (24 k-points, 2 steps) to 42 s (36 k-points, 8 steps) on 16 vCPUs (Intel Xeon), summing to 1.7 min.", "r²SCAN+rVV10 single point with band energies, 2 runs (12 atoms, 48 k-points): 34 s (bands at 75 k-points) and 57 s (bands at 177 k-points) on 16 vCPUs.", "r²SCAN+rVV10+SOC single point with band energies, 2 runs (12 atoms, 36 k-points): 35 s (with a search for the band edges over many further k-points) and 42 s (bands at 13 k-points) on 16 vCPUs (Intel Xeon).", "Together these used 99 vCPU-minutes."]}}